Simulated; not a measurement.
{"formula": "CsTlNiF6", "space_group": "Imma", "property": "effective masses", "method": {"name": "r²SCAN+U without spin–orbit coupling or phonons, as the bare bands' conductivity masses, averaged over each edge's carriers at 300 K", "program": "The DFT code and BoltzTraP2 26.3.1"}, "notes": ["A carrier's mass is the harmonic mean over directions.", "The distance to the next band is the least at one k-point, among the states within 0.1 eV of the edge.", "Spin–orbit coupling on its heavy atoms can change the masses markedly.", "The moments are held in their order, which a real crystal may have lost at 300 K. Another order, even of nearly the same energy, can halve or double a heavy mass.", "Values are capped at 50 mₑ. A heavier mass is only rough, and the interpolation's noise can make it far too light.", "These masses can depend strongly on the U, and with the same U two codes differed by a quarter in one of our tests. Real carriers in such a crystal may hop as small polarons, which are left out.", "Coordinates of k are in the reciprocal axes of the conventional cell.", "The remaining notes are on the crystal's structure and ground state.", "In our tests on five chlorides and bromides, the gap in r²SCAN with a U was up to 1.5 eV too narrow. We have tested no fluoride, whose gap may be several eV too narrow.", "r²SCAN+U can choose the wrong magnetic order, or give one to a crystal that really has none."], "caution": "Some of these results are doubtful; see the notes after them.", "values": {"electron_mass_mₑ": 0.87, "electron_masses_by_direction_mₑ": {"along b": 0.74, "along a": 0.9, "along c": 1.0}, "electron_density_of_states_mass_mₑ": 0.85, "effective_density_of_conduction_states_at_300_K_per_cm3": 2e+19, "conduction_bottom_at": "Γ", "distance_to_the_next_conduction_band_of_its_spin_eV": 1.47, "hole_mass_mₑ": 5.6, "hole_masses_by_direction_mₑ": {"along a": 1.9, "along b": "over 50", "along c": "over 50"}, "hole_density_of_states_mass_mₑ": 14, "effective_density_of_valence_states_at_300_K_per_cm3": 1.2e+21, "valence_top_at": "near k = (0, 0.56, 0)", "distance_to_the_next_valence_band_of_its_spin_eV": 0.02}, "structure": {"cell": {"a": 7.554, "b": 7.913, "c": 10.618}, "sites": [["Cs", "4e", 0, 0.25, 0.5864], ["Tl", "4a", 0, 0, 0], ["Ni", "4c", 0.25, 0.25, 0.25], ["F", "4e", 0, 0.25, 0.2955], ["F", "4e", 0, 0.25, 0.9039], ["F", "16j", 0.2185, 0.0681, 0.1189]], "relaxed_in": "r²SCAN+U (U = 2.4 eV on Ni)", "starting_structure": "a calculated one from the Alexandria database"}, "ground_state": {"method": "r²SCAN+U", "program": "dft", "energy_above_hull_meV_per_atom": 5, "magnetic_order": "antiferromagnetic"}, "notes_on_the_results": {"notes": ["Holes, whose edge lies at a point near k = (0, 0.56, 0): 1.89 mₑ along a, 170 along b and 540 along c, with a harmonic mean of 5.60. Their density-of-states mass, with all bands and valleys, is 13.5 mₑ. At the edge's own wavevector, the next band of its spin lies 0.08 eV lower. Among the states within 0.1 eV of the edge, that vertical distance falls to about 0.02 eV."], "on_the_method": {"known_error": "We have no test on magnets or on bands as narrow as its holes', whose masses depend strongly on the functional and the U, and whose real carriers often hop as small polarons."}}, "run_times": {"this_property": ["r²SCAN+U single point with band energies, 6 runs (18 atoms, 5×5×5 k-mesh, spin-polarised): from 12 s (bands at 1 k-point) to 59 s (bands at 320 k-points) on 16 vCPUs (AMD EPYC), summing to 3.1 min.", "BoltzTraP2, band interpolation and Boltzmann transport (18 atoms, 10 bands, 482 irreducible k-points): 7 s on 4 vCPUs (AMD EPYC).", "Together these used 50 vCPU-minutes."]}}